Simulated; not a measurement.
{"formula": "VW2Se2S4", "space_group": "P3m1", "property": "magnetic ground state among collinear orders", "method": {"name": "r²SCAN+rVV10", "program": "dft", "known_error": "On insulators without a U in our tests, it told rightly whether a magnet has a net moment or is an antiferromagnet in 124 of 135, missed measured ordered moments by 0.4 μB on average, and gave an order to 9 of 22 that really have none. Its competing phases and elements may have used one too. Put on one zero, their energies agreed within 0.13 meV per atom in nine of ten, but about one magnetic run in fifty ended in another state."}, "notes": ["The moments are spins alone, and a site's is that within a sphere whose radius is about 0.4 of its atom's shortest bond.", "A label such as Se1 counts that element's sites, in the structure's order.", "The values with spin–orbit coupling rest on a further run, with no atom moved and the spins started along c. All the others leave it out."], "caution": "Some of these results are doubtful; see the notes after them.", "values": {"magnetic_order": "ferromagnetic", "kind_of_order_is_decided_in_this_method": false, "net_moment_μB_per_formula_unit": 1.0, "magnetisation_T": 0.067, "site_moments_μB": {"V": 0.97, "Se1": -0.07, "Se2": -0.07}, "with_spin_orbit": {"sizes_of_spin_moments_μB": {"V": 0.97}, "net_spin_moment_μB_per_formula_unit": 1.0}, "without_it_on_the_same_k_points": {"sizes_of_spin_moments_μB": {"V": 0.97}, "net_spin_moment_μB_per_formula_unit": 1.0}, "list_of_orders": [{"order": "spins opposed in none of the V–V pairs at 3.21 Å and all at 19.50 Å", "energy_meV_per_magnetic_atom": 0.0}, {"order": "spins opposed in none of the V–V pairs at 3.21 Å and half at 19.50 Å", "energy_meV_per_magnetic_atom": 0.0}, {"order": "parallel spins", "energy_meV_per_magnetic_atom": 0}, {"order": "spins opposed in 1/3 of the V–V pairs at 3.21 Å and none at 19.50 Å (0.4 to 1.0 μB on V)", "energy_meV_per_magnetic_atom": 36}]}, "structure": {"cell": {"a": 3.212, "c": 19.498}, "sites": [["V", "1a", 0, 0, 0], ["W", "1a", 0, 0, 0.3546], ["W", "1b", "1/3", "2/3", 0.6732], ["Se", "1b", "1/3", "2/3", 0.0828], ["Se", "1b", "1/3", "2/3", 0.9172], ["S", "1a", 0, 0, 0.5938], ["S", "1a", 0, 0, 0.7527], ["S", "1b", "1/3", "2/3", 0.2752], ["S", "1b", "1/3", "2/3", 0.434]], "relaxed_in": "r²SCAN+rVV10", "starting_structure": "a calculated one from the Alexandria database"}, "ground_state": {"method": "r²SCAN+rVV10", "program": "dft", "energy_above_hull_meV_per_atom": 25}, "notes_on_the_results": {"notes": ["By their coarse meshes of k-points, the list's energies can be several meV off.", "The magnetic order is undecided, since the lowest states are too close to rank with confidence. One of them has opposed spins and no net moment, and the values are for another.", "This is the lowest state found from 11 collinear starts. The list's distances and energies, per V, are from rougher runs with fewer k-points, on the structure relaxed from parallel spins. With the full k-points, and relaxed only where that promised a gain, the best other state lies within 0.1 meV per V of it. The list leaves out further states, from +98 up.", "The V ions lie on a symmetry axis and, by a rough count from the net moment, may have their d level partly filled, and no run started from a Jahn–Teller distortion that alternates from ion to ion. So r²SCAN+rVV10 could have missed a gap that needs such a distortion, or an order of the orbitals or charges.", "Calculated moments can open a gap as narrow as this crystal's in one that is really a metal, as r²SCAN's do in TaSe₂, though a real gap may also be wider."]}}